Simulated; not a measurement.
{"formula": "CaGa2MoO6", "space_group": "C2/c", "property": "effective masses", "method": {"name": "r²SCAN+U without spin–orbit coupling or phonons, as the bare bands' conductivity masses, averaged over each edge's carriers at 300 K", "program": "The DFT code and BoltzTraP2 26.3.1"}, "notes": ["A carrier's mass is the harmonic mean over directions.", "The distance to the next band is the least at one k-point, among the states within 0.1 eV of the edge.", "The moments are held in their order, which a real crystal may have lost at 300 K. Another order, even of nearly the same energy, can halve or double a heavy mass.", "Values are capped at 50 mₑ. A heavier mass is only rough, and the interpolation's noise can make it far too light.", "These masses can depend strongly on the U, and with the same U two codes differed by a quarter in one of our tests. Real carriers in such a crystal may hop as small polarons, which are left out.", "Coordinates of k are in the reciprocal axes of the conventional cell.", "The remaining notes are on the crystal's structure and ground state.", "The gap in r²SCAN+U may be too narrow, but a U on Mo or W can also open a gap in a crystal that is really a metal.", "r²SCAN+U can choose the wrong magnetic order, or give one to a crystal that really has none."], "caution": "Some of these results are doubtful; see the notes after them.", "values": {"electron_mass_mₑ": 5.9, "electron_masses_by_direction_mₑ": {"along c": 2.1, "normal to the bc plane": "over 50", "along b": "over 50"}, "electron_density_of_states_mass_mₑ": 9.5, "effective_density_of_conduction_states_at_300_K_per_cm3": 7.3e+20, "conduction_bottom_at": "Γ", "distance_to_the_next_conduction_band_of_its_spin_eV": 1.01, "hole_mass_mₑ": 5.1, "hole_masses_by_direction_mₑ": {"at 3° from c": 2.1, "along b": 18, "at 3° from the normal to the bc plane": 19}, "hole_density_of_states_mass_mₑ": 7.0, "effective_density_of_valence_states_at_300_K_per_cm3": 4.7e+20, "valence_top_at": "zone-boundary point k = (0, 1, 0)", "distance_to_the_next_valence_band_of_its_spin_eV": 0.48}, "structure": {"cell": {"a": 9.644, "b": 9.565, "c": 5.421, "beta": 98.72}, "sites": [["Ca", "4e", 0, 0.0893, 0.25], ["Ga", "8f", 0.187, 0.4089, 0.2988], ["Mo", "4e", 0, 0.7227, 0.25], ["O", "8f", 0.1054, 0.2729, 0.0902], ["O", "8f", 0.1214, 0.1125, 0.646], ["O", "8f", 0.139, 0.4242, 0.6224]], "relaxed_in": "r²SCAN+U (U = 2.7 eV on Mo)", "starting_structure": "a calculated one from the Alexandria database"}, "ground_state": {"method": "r²SCAN+U", "program": "dft", "energy_above_hull_meV_per_atom": 57, "magnetic_order": "antiferromagnetic"}, "notes_on_the_results": {"notes": ["Electrons, whose edge lies at Γ: 2.07 mₑ along c, 68 normal to the bc plane and 100 along b, with a harmonic mean of 5.91. Their density-of-states mass, with all bands and valleys, is 9.49 mₑ. At the edge's own wavevector, the next band of its spin lies 1.01 eV higher. Among the states within 0.1 eV of the edge, that vertical distance is no smaller."], "on_the_method": {"known_error": "We have no test on magnets or on bands as narrow as its electrons' and holes', whose masses depend strongly on the functional and the U, and whose real carriers often hop as small polarons."}}, "run_times": {"this_property": ["r²SCAN+U single point with band energies, 5 runs (20 atoms, 160 k-points, spin-polarised): from 41 s (bands at 67 k-points) to 1.9 min (bands at 320 k-points) on 16 vCPUs (AMD EPYC), summing to 6.0 min.", "BoltzTraP2, band interpolation and Boltzmann transport (20 atoms, 4 bands, 352 irreducible k-points): 6 s on 4 vCPUs (AMD EPYC).", "Together these used 97 vCPU-minutes."]}}